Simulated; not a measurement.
{"material": "amorphous Co₅₇P₁₆Nb₁₅B₁₂", "nominal_atomic_percent": {"B": 12.0, "Co": 57.0, "Nb": 15.0, "P": 16.0}, "how_its_cells_were_made": "The learned potential PET-OMat-S 1.0 cooled 4 melts of about 100 atoms (starting temperature 3100 to 3400 K) at 84 to 93 K/ps, with its pressure corrected to DFT's, to 45% of their starting temperature, and then to 300 K in a few ps. VASP, in r²SCAN at one k-point, with collinear spin from a ferromagnetic start, then relaxed each glass's atoms and volume at 0 K. So fast a quench leaves more disorder than a real glass has, and the composition may really crystallise or unmix.", "cell": "Number 4 of 4. One cell's values scatter about the glass's.", "atoms_in_the_cell": {"B": 12, "Co": 57, "Nb": 15, "P": 16}, "structure": {"method": "A learned potential's quench, relaxed in r²SCAN by VASP.", "cubic_cell_side_angstrom": 10.4, "positions_angstrom": {"B": [[1.31, 0.42, 8.49], [2.57, 2.81, 6.48], [8.14, 7.13, 6.81], [1.81, 2.56, 0.36], [3.97, 0.2, 3.93], [9.35, 8.51, 7.02], [0.73, 0.51, 2.27], [2.85, 10.26, 5.3], [3.06, 5.17, 2.95], [0.37, 8.17, 8.11], [7.57, 0.8, 5.98], [9.06, 9.88, 5.96]], "Co": [[4.44, 6.26, 3.93], [10.34, 6.66, 6.85], [8.46, 5.61, 5.54], [3.72, 8.36, 5.32], [9.05, 0.3, 1.46], [9.66, 1.23, 5.47], [8.88, 7.57, 8.76], [3.44, 3.57, 10.28], [4.56, 8.57, 3.1], [10.08, 1.9, 8.05], [6.05, 5.22, 6.1], [10.1, 9.91, 3.7], [6.41, 7.31, 7.86], [4.95, 2.02, 3.62], [1.65, 1.09, 6.73], [4.49, 8.67, 9.08], [7.48, 6.64, 0.19], [0.72, 9.07, 1.56], [3.08, 0.95, 9.4], [0.59, 3.09, 6.12], [1.77, 9.05, 9.35], [1.76, 2.77, 8.54], [0.81, 6.49, 9.21], [2.34, 7.15, 2.69], [4.18, 6.51, 1.56], [6.0, 2.48, 6.01], [0.67, 0.88, 0.0], [3.3, 6.51, 9.91], [9.91, 6.92, 0.89], [4.06, 2.8, 7.86], [5.75, 8.35, 1.04], [9.79, 9.92, 8.52], [6.33, 6.56, 2.5], [2.18, 4.79, 6.73], [3.85, 1.45, 5.78], [1.89, 6.58, 4.98], [0.48, 2.54, 1.98], [8.2, 3.33, 9.31], [9.07, 7.94, 4.99], [2.94, 3.18, 2.34], [10.26, 4.44, 8.03], [5.86, 3.52, 10.15], [7.62, 1.26, 7.92], [2.26, 9.58, 3.47], [7.79, 5.38, 7.97], [7.43, 1.85, 4.2], [7.41, 9.31, 6.84], [10.33, 3.27, 10.18], [3.14, 9.83, 7.33], [1.47, 4.24, 3.86], [7.82, 9.9, 4.26], [10.32, 6.03, 3.25], [3.3, 8.82, 0.98], [4.95, 4.4, 2.28], [9.08, 4.66, 1.48], [9.42, 3.65, 3.94], [5.68, 10.4, 5.12]], "Nb": [[7.66, 2.46, 1.56], [3.92, 3.86, 4.9], [5.31, 0.71, 7.96], [0.92, 9.2, 5.98], [7.21, 9.49, 9.69], [6.42, 7.6, 5.01], [6.09, 0.12, 2.35], [2.99, 0.86, 1.61], [8.21, 8.34, 2.17], [4.7, 5.18, 8.21], [1.46, 4.91, 1.2], [2.55, 7.36, 7.56], [6.76, 4.24, 3.9], [8.42, 3.31, 6.41], [1.63, 1.65, 4.2]], "P": [[0.17, 5.06, 5.43], [1.63, 7.4, 0.6], [4.99, 2.41, 1.4], [4.9, 10.33, 0.04], [9.24, 5.49, 9.74], [9.56, 8.94, 0.05], [4.0, 6.16, 6.01], [8.22, 6.26, 3.54], [5.5, 6.91, 9.81], [6.42, 3.3, 8.03], [0.61, 8.01, 3.73], [2.24, 4.88, 8.91], [5.14, 8.83, 6.93], [6.83, 4.83, 1.14], [9.4, 1.53, 3.3], [8.77, 1.27, 9.84]]}}, "density": {"method": "The volume that VASP's r²SCAN gave after the learned potential's quench.", "known_error": "Against 31 measured amorphous metals it was 3% high on average, and its root-mean-square error in a change was 9%.", "g_per_cm3": 7.94}}